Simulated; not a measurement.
{"formula": "Y3Al5O12", "space_group": "Ia-3d", "property": "a dopant's or impurity's charge states, levels and formation energy", "of": {"defect": "Ta on Y's site"}, "series": ["Guests on Y's site in Y3Al5O12 (Ia-3d)", "Ta on Y's site in different crystals"], "results": {"r²SCAN": {"method": {"name": "r²SCAN supercell at one k-point, searched from several starting structures in PBEsol, corrected for its size, and set against HSE06's band edges, with the energies of the states that are stable or nearly so from a larger supercell of 160 atoms", "program": "VASP 6.6.1 for the supercells and the alignment of the band edges, and our DFT code for the host's permittivities, gap in HSE06 and competing phases, with our own scripts for the search, the relaxations and the size correction", "known_error": "As it's run here, against 33 measured levels of 4d and 5d metals on a site (21 in Si or Ge), this method was 0.18 eV off on average, or 14% of the gap (35% at worst), and mostly too high, where guessing mid-gap is 26% off. Any that it didn't find in the gap (5) count as at its edge. That passed our mark. The tests of the method as it's run here weren't blind: the calculation, and our rules for which values count, were refined after results on those cases had been seen, though nothing was fitted to them. Formation energies were checked only for 8 interstitial 3d metals in Si, and were 0.43 eV (16%) from measured ones on average, and mostly too low.", "formation_energies": "They are VASP's, all lowered by 0.12 eV, which is our DFT code's difference from it on single points at a charge of +2, each with its own elements. That is because VASP's PAW files here are lighter."}, "values": {"host_band_gap_in_HSE06_eV": 6.25, "stable_charges": [2, 1, 0, -1], "transition_levels": [{"charges": "+2/+1", "above_valence_band_eV": 3.56, "below_conduction_band_eV": 2.69}, {"charges": "+1/0", "above_valence_band_eV": 4.99, "below_conduction_band_eV": 1.27}, {"charges": "0/-1", "above_valence_band_eV": 6.08, "below_conduction_band_eV": 0.17}], "formation_energy_with_fermi_level_at_valence_band_top_eV": {"+2": -6.33, "+1": -2.76, "0": 2.22, "-1": 8.3, "-2": 15.42}, "formation_energy_with_fermi_level_in_mid_gap_eV": -0.07, "growth_for_these_energies": {"favours_the_defect": "most", "chemical_potentials_from_elements_at_0_K_eV": {"Ta": 0.0, "Y": -3.3}, "in_equilibrium_with": ["elemental Ta", "solid Al₂O₃ from the Materials Project", "solid YTaO₄ from the Materials Project"]}, "unpaired_electrons": {"+2": 0, "+1": 1, "0": 2, "-1": 1}, "capture_of_a_carrier": {"charge_before": 1, "captures": "hole", "zero_phonon_line_eV": 3.56, "relaxation_energy_eV": 0.9, "mean_phonon_energy_meV": 78, "huang_rhys_factor": 11.6, "classical_barrier_to_nonradiative_capture_eV": 1.96, "emission_peak_if_radiative_eV": 2.66, "emission_width_at_300_K_eV": 0.66}}, "bader_charges": {"method": "Bader's partition of r²SCAN's density in our DFT code, on VASP's structures and spins, in units of e. They are usually much smaller than formal charges.", "by_the_cell's_charge": {"+2": {"guest": 3.06, "atom_that_it_replaces": 2.25, "nearest_neighbours": [{"element": "O", "count": 8, "mean_charge": -1.55, "in_the_perfect_crystal": -1.64}]}, "+1": {"guest": 2.62, "atom_that_it_replaces": 2.25, "nearest_neighbours": [{"element": "O", "count": 8, "mean_charge": -1.59, "in_the_perfect_crystal": -1.64}]}, "0": {"guest": 2.12, "atom_that_it_replaces": 2.25, "nearest_neighbours": [{"element": "O", "count": 8, "mean_charge": -1.62, "in_the_perfect_crystal": -1.64}]}, "−1": {"guest": 1.77, "atom_that_it_replaces": 2.25, "nearest_neighbours": [{"element": "O", "count": 8, "mean_charge": -1.63, "in_the_perfect_crystal": -1.64}]}}}, "second_code": {"method": "Our DFT code repeated the stable states in r²SCAN as single points on VASP's structures and spins, with its own PAW files and its own energies of the elements. It then searched each for a lower electronic state, with the spin free and the atoms held. The structures, the band edges, any change in a larger supercell and any hydrogen-like estimate are taken from the first calculation, so those aren't checked.", "levels_above_valence_band": {"(+2/+1)": {"VASP_eV": 3.56, "dft_eV": 3.6, "difference_as_percent_of_the_gap": 0.6}, "(+1/0)": {"VASP_eV": 4.99, "dft_eV": 5.02, "difference_as_percent_of_the_gap": 0.5}, "(0/−1)": {"VASP_eV": 6.08, "dft_eV": 6.09, "difference_as_percent_of_the_gap": 0.2}}, "formation_energy_from_the_elements_in_mid_gap": {"VASP_eV": 3.35, "dft_eV": 3.23, "difference_as_percent": -3.7}, "search_by_charge": {"+2": "It found no state more than 0.05 eV lower.", "+1": "It found no state more than 0.05 eV lower.", "0": "It found no state more than 0.05 eV lower.", "−1": "It found no state more than 0.05 eV lower."}}, "g0w0": {"method": "Our DFT code ran G₀W₀ from r²SCAN, without spin–orbit coupling, on the host's own cell, with a k-mesh of 2×2×2, and on the defect's closed shells, with the supercell's 80 sites and one k-point. A closed shell's quasiparticle gives the level with the atoms held, and our own code corrects that for the cell's size, taking its charge as a point. VASP's energy of the relaxation that follows is added where an electron leaves, and subtracted where one arrives. A level that takes several electrons at once is the mean of its steps. These levels weren't converged in the cell's size or checked against measurements, and a d or f level can depend strongly on the functional from which G₀W₀ starts.", "host's_gap_eV": 7.38, "levels": {"(+2/+1)": {"r²SCAN's_level_as_percent_of_HSE06's_gap": 57, "G₀W₀'s_level_above_its_valence_band_eV": 3.93, "as_percent_of_its_gap": 53, "steps": [{"from_charge": 2, "to_charge": 1, "G₀W₀'s_level_with_the_atoms_held_eV": 4.84, "r²SCAN's_relaxation_energy_eV": 0.93, "change_in_a_larger_supercell_eV": 0.01}]}}}}, "HSE06": {"method": {"name": "HSE06 supercell at one k-point, with the atoms relaxed from where r²SCAN left them after a search in PBEsol, and corrected for its size, with r²SCAN's changes of energy in a larger supercell of 160 atoms", "program": "Our DFT code, after the semilocal runs in VASP 6.6.1, with our own scripts for the search, the relaxations and the size correction", "known_error": "As it's run here, against 33 measured levels of 4d and 5d metals on a site (21 in Si or Ge), this method was 0.12 eV off on average, or 10% of the gap (32% at worst), and mostly too high, where guessing mid-gap is 26% off. Any that it didn't find in the gap (6) count as at its edge. That passed our mark. The tests of the method as it's run here weren't blind: the calculation, and our rules for which values count, were refined after results on those cases had been seen, though nothing was fitted to them."}, "values": {"host_band_gap_eV": 6.28, "stable_charges": [2, 1, 0, -1], "transition_levels": [{"charges": "+2/+1", "above_valence_band_eV": 3.53, "below_conduction_band_eV": 2.75}, {"charges": "+1/0", "above_valence_band_eV": 5.0, "below_conduction_band_eV": 1.28}, {"charges": "0/-1", "above_valence_band_eV": 6.13, "below_conduction_band_eV": 0.15}], "capture_of_a_carrier": {"charge_before": 1, "captures": "hole", "zero_phonon_line_eV": 3.53, "relaxation_energy_eV": 0.98, "mean_phonon_energy_meV": 79, "huang_rhys_factor": 12.5, "classical_barrier_to_nonradiative_capture_eV": 1.65, "emission_peak_if_radiative_eV": 2.55, "emission_width_at_300_K_eV": 0.69}}}, "DD-RSH-CAM": {"method": {"name": "DD-RSH-CAM supercell at one k-point, with the atoms relaxed from where r²SCAN left them after a search in PBEsol, and corrected for its size, with r²SCAN's changes of energy in a larger supercell of 160 atoms", "program": "Our DFT code, after the semilocal runs in VASP 6.6.1, with our own scripts for the search, the relaxations and the size correction", "known_error": "As it's run here, against 31 measured levels of 4d and 5d metals on a site (21 in Si or Ge), this method was 0.17 eV off on average, or 13% of the gap (32% at worst), and mostly too high, where guessing mid-gap is 25% off. Any that it didn't find in the gap (6) count as at its edge. That passed our mark. It gave no value for 2 more. The tests of the method as it's run here weren't blind: the calculation, and our rules for which values count, were refined after results on those cases had been seen, though nothing was fitted to them."}, "values": {"host_band_gap_eV": 8.08, "stable_charges": [2, 1, 0, -1], "transition_levels": [{"charges": "+2/+1", "above_valence_band_eV": 4.51, "below_conduction_band_eV": 3.57}, {"charges": "+1/0", "above_valence_band_eV": 6.06, "below_conduction_band_eV": 2.02}, {"charges": "0/-1", "above_valence_band_eV": 7.45, "below_conduction_band_eV": 0.63}], "capture_of_a_carrier": {"charge_before": 1, "captures": "hole", "zero_phonon_line_eV": 4.51, "relaxation_energy_eV": 1.07, "mean_phonon_energy_meV": 80, "huang_rhys_factor": 13.4, "classical_barrier_to_nonradiative_capture_eV": 2.76, "emission_peak_if_radiative_eV": 3.44, "emission_width_at_300_K_eV": 0.72}}}}, "agreement": "The functionals r²SCAN, HSE06 and DD-RSH-CAM agree that this defect can turn positive (a donor level) or negative (an acceptor level), and that it is stable at a charge of +2, +1, 0 and −1. A level counts here however deep it is, and needn't dope the crystal. Of the levels that can be compared, (0/−1) differs most: r²SCAN, HSE06 and DD-RSH-CAM put it 97%, 98% and 92% of the way up their gaps, and differ by 6% of the gap. These results aren't independent: the hybrids start from r²SCAN's structures and spins, or from each other's, and try no other charge, and r²SCAN takes HSE06's band edges.", "formation_energy_from_the_elements_in_mid_gap": {"about": "The guest comes from its element at 0 K, and any atom that it replaces returns to its own, so no compound limits their chemical potentials. The Fermi level is in the middle of HSE06's gap, and each method has its own lowest charge there. The elements have r²SCAN's structures and magnetic orders in each method, but for weak moments and moves worth under 0.05 eV, and any change that r²SCAN found in a larger supercell is added in each. Unless it's noted otherwise, the r²SCAN and rev-vdW-DF2 values are VASP's, shifted by our DFT code's difference from it on single points in r²SCAN. The HSE06 value comes from the same code and supercells as its levels, with no dispersion forces. The rev-vdW-DF2 value comes from single points in VASP on r²SCAN's structures and spins, at each charge within 0.5 eV of the lowest in r²SCAN. HSE06's and rev-vdW-DF2's formation energies haven't been checked against measurements. HSE06's value rests on elemental Ta and Y, and a hybrid is poorly suited to a metal with partly filled d bands.", "r²SCAN": {"program": "VASP, shifted towards our DFT code", "charge": 2, "energy_eV": 3.23}, "HSE06": {"program": "our DFT code", "charge": 2, "energy_eV": 3.29, "by_charge_with_fermi_level_at_valence_band_top_eV": {"+2": -3.0, "+1": 0.54, "0": 5.54, "−1": 11.67}}, "rev-vdW-DF2": {"program": "VASP, shifted towards our DFT code", "charge": 2, "energy_eV": 3.1}, "agreement": {"on_the_sign": "they agree", "spread_eV": 0.19, "spread_as_percent_of_the_mean_size": 6}}, "explaining_quantities": {"about": "These are for the first supercell, and the charges that came out stable, except those whose energy is only an estimate. Each functional relaxes from the last one's structure, and stops once it's predicted to gain under 8 meV more (16 in r²SCAN, after its first step), so distances may be a few hundredths of an Å off its own minimum, or still the last one's. One k-point can split bonds that should be equal, by as much as 6% for a soft centre in a narrow gap, and so a splitting of that size doesn't show a real distortion. A guest's move off its site may be false too. Orbitals are Kohn–Sham ones at the supercell's one k-point, which misses the band edges, and count from that functional's own valence-band top with no correction for the cell's charge, so they aren't transition levels. The nearest atoms needn't all be bonded.", "host_band_edges_on_r²SCAN's_structure_with_the_mean_potentials_aligned": {"r²SCAN": {"valence_band_top_eV": 0.0, "conduction_band_bottom_eV": 5.12}, "HSE06": {"valence_band_top_eV": -0.83, "conduction_band_bottom_eV": 5.42}}, "host_static_permittivity_in_r²SCAN_principal_values": [11.2, 11.2, 11.2], "r²SCAN": {"moments_and_shares": "within VASP's atomic spheres", "nearest_atoms_of_the_replaced_atom_Å": {"O": [2.31, 2.31, 2.31, 2.31, 2.44, 2.44, 2.44, 2.44]}, "by_charge": {"+2": {"no_atom_moved_in_this_functional": true, "nearest_atoms_Å": {"O": [2.1, 2.1, 2.1, 2.11, 2.24, 2.25, 2.26, 2.27]}, "guest_off_its_site_Å": 0.01, "largest_move_of_a_host_atom_Å": 0.22, "the_cell's_moment_μB": 0, "highest_filled_orbital": {"eV": -0.14, "percent_on_the_guest": 0}, "lowest_empty_orbital": {"eV": 3.32, "percent_on_the_guest": 81}}, "+1": {"no_atom_moved_in_this_functional": true, "nearest_atoms_Å": {"O": [2.17, 2.17, 2.17, 2.17, 2.31, 2.31, 2.32, 2.32]}, "guest_off_its_site_Å": 0.0, "largest_move_of_a_host_atom_Å": 0.15, "the_cell's_moment_μB": 1, "moment_on_the_guest_μB": 0.73, "highest_filled_orbital": {"eV": 3.18, "percent_on_the_guest": 81}, "lowest_empty_orbital": {"eV": 4.59, "percent_on_the_guest": 80}}, "0": {"nearest_atoms_Å": {"O": [2.26, 2.27, 2.27, 2.27, 2.38, 2.39, 2.39, 2.39]}, "guest_off_its_site_Å": 0.0, "largest_move_of_a_host_atom_Å": 0.07, "the_cell's_moment_μB": 2, "moment_on_the_guest_μB": 1.4, "highest_filled_orbital": {"eV": 4.18, "percent_on_the_guest": 81}, "lowest_empty_orbital": {"eV": 5.31, "percent_on_the_guest": 18}}, "-1": {"nearest_atoms_Å": {"O": [2.24, 2.24, 2.3, 2.32, 2.39, 2.39, 2.53, 2.58]}, "guest_off_its_site_Å": 0.21, "largest_move_of_a_host_atom_Å": 0.15, "the_cell's_moment_μB": 1, "moment_on_the_guest_μB": 0.85, "highest_filled_orbital": {"eV": 4.58, "percent_on_the_guest": 53}, "lowest_empty_orbital": {"eV": 5.41, "percent_on_the_guest": 1}}}}, "HSE06": {"moments_and_shares": "Hirshfeld's and Voronoi's, in our DFT code", "nearest_atoms_of_the_replaced_atom_Å": {"O": [2.3, 2.3, 2.31, 2.31, 2.44, 2.44, 2.44, 2.44]}, "by_charge": {"+2": {"nearest_atoms_Å": {"O": [2.08, 2.08, 2.09, 2.09, 2.24, 2.24, 2.25, 2.26]}, "guest_off_its_site_Å": 0.01, "largest_move_of_a_host_atom_Å": 0.23, "the_cell's_moment_μB": 0, "highest_filled_orbital": {"eV": -0.13, "percent_on_the_guest": 0}, "lowest_empty_orbital": {"eV": 4.75, "percent_on_the_guest": 63}}, "+1": {"nearest_atoms_Å": {"O": [2.16, 2.16, 2.16, 2.16, 2.31, 2.32, 2.32, 2.32]}, "guest_off_its_site_Å": 0.0, "largest_move_of_a_host_atom_Å": 0.15, "the_cell's_moment_μB": 1, "moment_on_the_guest_μB": 0.77, "highest_filled_orbital": {"eV": 3.4, "percent_on_the_guest": 65}, "lowest_empty_orbital": {"eV": 5.97, "percent_on_the_guest": 63}}, "0": {"nearest_atoms_Å": {"O": [2.26, 2.26, 2.26, 2.26, 2.38, 2.38, 2.38, 2.39]}, "guest_off_its_site_Å": 0.0, "largest_move_of_a_host_atom_Å": 0.07, "the_cell's_moment_μB": 2, "moment_on_the_guest_μB": 1.51, "highest_filled_orbital": {"eV": 4.45, "percent_on_the_guest": 67}, "lowest_empty_orbital": {"eV": 6.51, "percent_on_the_guest": 9}}, "-1": {"nearest_atoms_Å": {"O": [2.22, 2.22, 2.29, 2.3, 2.39, 2.39, 2.57, 2.6]}, "guest_off_its_site_Å": 0.24, "largest_move_of_a_host_atom_Å": 0.16, "the_cell's_moment_μB": 1, "moment_on_the_guest_μB": 0.9, "highest_filled_orbital": {"eV": 5.13, "percent_on_the_guest": 41}, "lowest_empty_orbital": {"eV": 6.57, "percent_on_the_guest": 0}}}}, "DD-RSH-CAM": {"moments_and_shares": "Hirshfeld's and Voronoi's, in our DFT code", "nearest_atoms_of_the_replaced_atom_Å": {"O": [2.3, 2.3, 2.3, 2.3, 2.46, 2.46, 2.46, 2.46]}, "by_charge": {"+2": {"nearest_atoms_Å": {"O": [2.08, 2.07, 2.08, 2.08, 2.24, 2.25, 2.26, 2.27]}, "guest_off_its_site_Å": 0.01, "largest_move_of_a_host_atom_Å": 0.24, "the_cell's_moment_μB": 0, "highest_filled_orbital": {"eV": -0.14, "percent_on_the_guest": 0}, "lowest_empty_orbital": {"eV": 6.53, "percent_on_the_guest": 63}}, "+1": {"nearest_atoms_Å": {"O": [2.15, 2.15, 2.15, 2.15, 2.33, 2.33, 2.33, 2.33]}, "guest_off_its_site_Å": 0.0, "largest_move_of_a_host_atom_Å": 0.16, "the_cell's_moment_μB": 1, "moment_on_the_guest_μB": 0.79, "highest_filled_orbital": {"eV": 3.49, "percent_on_the_guest": 67}, "lowest_empty_orbital": {"eV": 7.9, "percent_on_the_guest": 63}}, "0": {"nearest_atoms_Å": {"O": [2.25, 2.25, 2.25, 2.25, 2.4, 2.4, 2.4, 2.4]}, "guest_off_its_site_Å": 0.0, "largest_move_of_a_host_atom_Å": 0.07, "the_cell's_moment_μB": 2, "moment_on_the_guest_μB": 1.55, "highest_filled_orbital": {"eV": 4.62, "percent_on_the_guest": 68}, "lowest_empty_orbital": {"eV": 8.33, "percent_on_the_guest": 6}}, "-1": {"nearest_atoms_Å": {"O": [2.22, 2.22, 2.3, 2.31, 2.4, 2.4, 2.61, 2.65]}, "guest_off_its_site_Å": 0.25, "largest_move_of_a_host_atom_Å": 0.17, "the_cell's_moment_μB": 1, "moment_on_the_guest_μB": 0.97, "highest_filled_orbital": {"eV": 5.77, "percent_on_the_guest": 41}, "lowest_empty_orbital": {"eV": 8.38, "percent_on_the_guest": 0}}}}}, "structure": {"host": {"relaxed_in": "r²SCAN", "relaxed_by": "our DFT code", "cell": {"a": 12.01}, "sites": [["Y", "24c", 0.125, 0, 0.25], ["Al", "16a", 0, 0, 0], ["Al", "24d", 0.375, 0, 0.25], ["O", "96h", 0.0307, 0.0504, 0.649]], "starting_structure": "a measured one from the Crystallography Open Database"}, "defect_in_r²SCAN": {"supercell_vectors_Å": [[6.005, 6.005, -6.005], [6.005, 6.005, 6.005], [6.005, -6.005, -6.005]], "the_16_nearest_atoms_from_the_guest_by_charge_Å": {"+2": [["O", -1.7, -0.49, 1.14], ["O", -1.69, 0.5, -1.14], ["O", 1.7, 1.14, -0.49], ["O", 1.7, -1.14, 0.49], ["O", -0.33, -2.19, -0.37], ["O", 0.33, 0.37, 2.19], ["O", 0.33, -0.36, -2.21], ["O", -0.32, 2.22, 0.36], ["Al", -2.98, 0.01, 0.0], ["Al", 2.99, 0.0, 0.0], ["Al", 1.5, -3.01, -0.02], ["Al", -1.5, 0.02, 3.01], ["Al", -1.49, -0.01, -3.02], ["Al", 1.49, 3.02, 0.01], ["Al", -1.51, -2.95, -1.51], ["Al", 1.51, 1.51, 2.96]], "+1": [["O", -1.76, 0.52, -1.16], ["O", -1.76, -0.52, 1.16], ["O", 1.76, 1.16, -0.52], ["O", 1.76, -1.16, 0.52], ["O", -0.31, -2.26, -0.39], ["O", 0.31, 0.39, 2.26], ["O", -0.31, 2.26, 0.39], ["O", 0.31, -0.39, -2.26], ["Al", -2.99, 0.0, 0.0], ["Al", 2.99, 0.0, 0.0], ["Al", -1.49, 0.02, 3.0], ["Al", -1.49, -0.01, -3.0], ["Al", 1.49, -3.0, -0.02], ["Al", 1.49, 3.0, 0.02], ["Al", -1.51, -2.97, -1.51], ["Al", 1.51, 1.51, 2.97]], "0": [["O", 1.83, -1.18, 0.63], ["O", 1.83, 1.18, -0.64], ["O", -1.83, -0.63, 1.18], ["O", -1.83, 0.64, -1.18], ["O", 0.26, 0.39, 2.34], ["O", -0.26, -2.34, -0.39], ["O", 0.26, -0.39, -2.34], ["O", -0.26, 2.34, 0.38], ["Al", 2.98, 0.0, 0.0], ["Al", -2.99, 0.0, 0.0], ["Al", 1.5, -2.99, 0.0], ["Al", -1.5, 0.0, 2.99], ["Al", 1.5, 2.99, 0.0], ["Al", -1.5, 0.0, -2.99], ["Al", 1.49, -1.5, -2.98], ["Al", 1.49, 1.5, 2.97]], "-1": [["O", -1.92, -0.46, 1.07], ["O", 1.91, -1.09, 0.44], ["O", 0.23, 0.59, 2.21], ["O", -0.24, -2.23, -0.61], ["O", 1.83, 1.31, -0.78], ["O", -1.83, 0.75, -1.34], ["O", -0.27, 2.5, 0.24], ["O", 0.27, -0.26, -2.55], ["Al", 2.99, 0.15, -0.18], ["Al", -3.0, 0.15, -0.17], ["Al", -1.52, 0.16, 2.85], ["Al", 1.51, -2.87, -0.18], ["Y", 1.41, -1.34, 2.73], ["Y", -1.41, -2.75, 1.32], ["Al", 1.48, 3.1, -0.15], ["Al", -1.48, 0.13, -3.13]]}}}, "notes": {"on all the methods": ["Charges from +2 to −2 were calculated, in a supercell of 80 atoms whose images lie 10.4 Å apart. There, at one mean-value k-point, away from Γ, VASP relaxed 40 defect structures with PBEsol, and then, with r²SCAN, the best at each charge that the defect held. A relaxation stops, often at its first step in the second functional, once it is predicted to gain under 4 meV more in the first or 8 meV in the second (16 after its first step), and that gain is counted. One that runs out of steps may have up to 50 meV left. The size correction (after Kumagai and Oba) uses a static permittivity of 11.2. Of the structures in PBEsol, 16 began from random distortions, at charges of +2, +1, 0 and −1. Where PBEsol left other forms near the best there, the lowest few were relaxed in r²SCAN too. Last, three in PBEsol began from the best structure of a nearby charge. That stage found no clearly lower state that is counted.", "Only the nearest neighbours are listed, so longer bonds may be left out.", "Every value leaves out spin–orbit coupling, which in r²SCAN hardly changes the host's gap. It is strong in the 5d shell of Ta, so any level or spin that involves that shell is less sure.", "The host was relaxed with its symmetry kept. On a coarser k-mesh that both codes took, VASP's gap with the supercell's PAW files differs from our DFT code's in HSE06 by +0.012 eV (+0.2%).", "DD-RSH-CAM's share of exact exchange comes from the electronic permittivity in r²SCAN, and wasn't made self-consistent. Fitted to the screening in the random-phase approximation on r²SCAN's bands, its inverse range is 1.45 Å⁻¹.", "The search can still miss a lower structure. In 91 settled defects of a random sample, twelve further random starting structures at each charge that they held lowered the least energy at some Fermi level by over 0.1 eV in 11, in r²SCAN's first supercell. The median of those falls was 0.4 eV (17% of the gap), and the largest 1.9 eV. Counting unstable charges too, 27 of 424 states fell by over 0.1 eV. This record's values include no such further random structures.", "To scale any error here, 0.1 eV is 1.6% of this crystal's gap in HSE06. The tests and other runs of ours that the methods' notes cite mostly used earlier builds of the programs."], "on r²SCAN": ["Aligned by the mean electrostatic potential, HSE06's valence-band top lies 0.83 eV below r²SCAN's, and its conduction-band bottom 0.31 eV above r²SCAN's, whose gap is 5.12 eV with the supercell's settings. Unless it is said below, a deep level stays put while those edges move, so its depth changes by that edge's shift.", "With r²SCAN, VASP also relaxed the states that are stable or nearly so in a larger supercell, of 160 atoms whose images lie 12.0 Å apart, and corrected them likewise. That changed their energies by −0.05 eV at +2, −0.04 eV at +1, −0.02 eV at 0 and −0.05 eV at −1. The results include those changes, while the structures and the relaxation that follows a capture are the first cell's. Any other charge takes the change of the nearest one that was repeated. Counting from the valence-band top, the first cell alone gave (+2/+1) at 3.55 eV; (+1/0) at 4.97 eV; (0/−1) at 6.11 eV.", "At a charge of +2, it has 8 O at 2.10 to 2.27 Å, where Y had 8 O at 2.31 to 2.44 Å. At a charge of +1, with one unpaired electron and 92% of the atoms' spin on one Ta, it has 8 O at 2.17 to 2.32 Å, where Y had 8 O at 2.31 to 2.44 Å. At a charge of 0, with two unpaired electrons and 90% of the atoms' spin on one Ta, it has 8 O at 2.26 to 2.39 Å, where Y had 8 O at 2.31 to 2.44 Å. At a charge of −1, with one unpaired electron and 84% of the atoms' spin on one Ta, it has 8 O at 2.24 to 2.58 Å, where Y had 8 O at 2.31 to 2.44 Å.", "At a charge of +1 the defect can capture a hole from the valence-band top, which frees 3.56 eV. The atoms then move, by 1.3 amu^½ Å in mass-weighted distance, and give 0.90 eV to phonons, so the emission peaks at 2.66 eV. Of that relaxation, 0.41 eV is the correction for the cell's size, mostly for the ions' polarisation beyond it. The motion and its forces are only those within the cell. By the forces that set off that motion, the phonons' mean energy is 78 meV, and so the Huang–Rhys factor is 12. That makes the band 0.62 eV wide at half its height in the cold, and 0.66 eV at 300 K. The two states' parabolas cross 2.0 eV up, which is the classical barrier to capture without light. Any error in HSE06's gap passes into these energies. Stiff modes rule the phonons' mean energy, so the Huang–Rhys factor is a lower bound. This isn't the light of a transition within Ta's own d or f shells, which wasn't calculated. The hole is taken from its band's edge, though by this method it first traps itself in this crystal, by 0.66 eV, which would lower the zero-phonon line by as much. In our tests of an earlier version of this method in GaN, emission peaks were 0.15 to 0.9 eV too low, or 4 to 26% of its gap.", "Where Ta has a partly filled d or f shell, its levels are less sure, since r²SCAN misplaces such a shell.", "O₂ is taken as no richer than at 1000 K and 1 bar, and all else is at 0 K. With the Fermi level less than 3.16 eV above the valence-band top its energy is below zero, so it would form until it had pushed the Fermi level back.", "At a charge of −2, where it isn't stable, the last carriers may be the band's own, which only so small a cell holds near the defect. The level (0/−1) lies inside r²SCAN's own conduction band, and would leave the gap if it moved with that edge to HSE06's. By this method, the last electron at a charge of −1 is bound hardly more deeply, if at all, than one that traps itself in the perfect crystal, which gains perhaps 0.25 eV with its self-interaction avoided. So it may belong or pass to the host, and that charge may not be stable. HSE06 often makes so wide a gap too narrow, by a few tenths of an eV or, in the widest, by over 2 eV, so levels may lie further from one edge or both than is given, and one just inside the true gap may be missed. The edges' error also passes into the formation energies of charged states, and of those with a shallow or localised carrier.", "The chemical potentials rest on energies at 0 K in r²SCAN, by our DFT code, of the elements, the host and any competing phases, each relaxed within its symmetry and searched for lower magnetic states in small cells. Those phases were picked from lists of known and predicted crystals by earlier calculations and learned potentials' estimates, so one may have been missed. Unmeasured cells that seem to be only the host with a little of the guest weren't counted."], "on HSE06": ["Our DFT code then relaxed the perfect cell and five of the defect's structures in HSE06, on the same lattice. The perfect cell's atoms moved by up to 0.01 Å, which gained 0.02 eV, and the defect's structures were given the same moves beforehand. The valence-band top and the gap of 6.28 eV are HSE06's by our DFT code for the crystal's own cell, whose atoms were relaxed likewise, but on a k-mesh and with its symmetry kept. That widened the gap by 0.03 eV.", "At each structure's end our DFT code searched for a lower electronic state, with the net spin free. The atoms were held in that search, so it can miss a state that is lower only once they have moved. For the states that count it found none more than 0.03 eV lower.", "With r²SCAN, VASP also relaxed the states that are stable or nearly so in a larger supercell, of 160 atoms whose images lie 12.0 Å apart, and corrected them likewise. That changed their energies by −0.05 eV at +2, −0.04 eV at +1, −0.02 eV at 0 and −0.05 eV at −1. HSE06 wasn't run in that cell, and its energies at those charges are given the same changes. Any other charge takes the change of the nearest one that was repeated.", "As the Fermi level rises through the gap, the defect's charge goes from +2 to +1, then 0, then −1. (+2/+1) lies 3.53 eV above the valence-band top and 2.75 eV below the conduction-band bottom. (+1/0) lies 5.00 eV above the valence-band top and 1.28 eV below the conduction-band bottom. (0/−1) lies 6.13 eV above the valence-band top and 0.15 eV below the conduction-band bottom.", "Counting from the valence-band top, the study from r²SCAN's energies, in HSE06's gap of 6.25 eV on r²SCAN's structure, has (+2/+1) at 3.56 eV; (+1/0) at 4.99 eV; (0/−1) at 6.08 eV.", "At a charge of +2, it has 8 O at 2.08 to 2.26 Å, where Y had 8 O at 2.30 to 2.44 Å. At a charge of +1, with one unpaired electron and 78% of the atoms' spin on one Ta, it has 8 O at 2.16 to 2.32 Å, where Y had 8 O at 2.30 to 2.44 Å. At a charge of 0, with two unpaired electrons and 75% of the atoms' spin on one Ta, it has 8 O at 2.26 to 2.39 Å, where Y had 8 O at 2.30 to 2.44 Å. At a charge of −1, with one unpaired electron and 74% of the atoms' spin on one Ta, it has 8 O at 2.22 to 2.60 Å, where Y had 8 O at 2.30 to 2.44 Å.", "The defect's own relaxation in HSE06 gained 0.01 eV at +2, 0.00 eV at +1, 0.01 eV at 0, 0.01 eV at −1 and 0.02 eV at −2.", "At a charge of +1 the defect can capture a hole from the valence-band top, which frees 3.53 eV. The atoms then move, by 1.4 amu^½ Å in mass-weighted distance, and give 0.98 eV to phonons, so the emission peaks at 2.55 eV. Of that relaxation, 0.45 eV is the correction for the cell's size, mostly for the ions' polarisation beyond it. The motion and its forces are only those within the cell. By the forces that set off that motion, the phonons' mean energy is 79 meV, and so the Huang–Rhys factor is 12. That makes the band 0.66 eV wide at half its height in the cold, and 0.69 eV at 300 K. The two states' parabolas cross 1.6 eV up, which is the classical barrier to capture without light. Any error in HSE06's gap passes into these energies. Stiff modes rule the phonons' mean energy, so the Huang–Rhys factor is a lower bound. This isn't the light of a transition within Ta's own d or f shells, which wasn't calculated. This hybrid's light, as it's calculated here, wasn't checked against measurement.", "Where Ta has a partly filled d or f shell, its levels are less sure, since its starting structures and spins come from semilocal functionals, and a hybrid too can misplace such a shell.", "In the study in r²SCAN, the last electron at a charge of −1 is bound hardly more deeply, if at all, than one that traps itself in the perfect crystal, which gains perhaps 0.25 eV with its self-interaction avoided. So it may belong or pass to the host, and that charge may not be stable. HSE06 often makes so wide a gap too narrow, by a few tenths of an eV or, in the widest, by over 2 eV, so levels may lie further from one edge or both than is given, and one just inside the true gap may be missed."], "on DD-RSH-CAM": ["Our DFT code then relaxed the perfect cell and five of the defect's structures in DD-RSH-CAM, on the same lattice. The perfect cell's atoms moved by up to 0.02 Å, which gained 0.08 eV, and the defect's structures were given the same moves beforehand. The valence-band top and the gap of 8.08 eV are DD-RSH-CAM's by our DFT code for the crystal's own cell, whose atoms were relaxed likewise, but on a k-mesh and with its symmetry kept. That widened the gap by 0.01 eV. DD-RSH-CAM's share of exact exchange falls from 100% at short range to 29% at long range, which is the inverse of the crystal's electronic permittivity, and is half way between at 0.3 Å.", "At each structure's end our DFT code searched for a lower electronic state, with the net spin free. The atoms were held in that search, so it can miss a state that is lower only once they have moved. For the states that count it found none more than 0.03 eV lower.", "With r²SCAN, VASP also relaxed the states that are stable or nearly so in a larger supercell, of 160 atoms whose images lie 12.0 Å apart, and corrected them likewise. That changed their energies by −0.05 eV at +2, −0.04 eV at +1, −0.02 eV at 0 and −0.05 eV at −1. DD-RSH-CAM wasn't run in that cell, and its energies at those charges are given the same changes. Any other charge takes the change of the nearest one that was repeated.", "As the Fermi level rises through the gap, the defect's charge goes from +2 to +1, then 0, then −1. (+2/+1) lies 4.51 eV above the valence-band top and 3.57 eV below the conduction-band bottom. (+1/0) lies 6.06 eV above the valence-band top and 2.02 eV below the conduction-band bottom. (0/−1) lies 7.45 eV above the valence-band top and 0.63 eV below the conduction-band bottom.", "Counting from the valence-band top, the study from r²SCAN's energies, in HSE06's gap of 6.3 eV, has (+2/+1) at 3.56 eV; (+1/0) at 4.99 eV; (0/−1) at 6.08 eV. That puts (+2/+1) 2.69 eV, (+1/0) 1.27 eV and (0/−1) 0.17 eV below HSE06's conduction-band bottom.", "At a charge of +2, it has 8 O at 2.07 to 2.27 Å, where Y had 8 O at 2.30 to 2.46 Å. At a charge of +1, with one unpaired electron and 79% of the atoms' spin on one Ta, it has 8 O at 2.15 to 2.33 Å, where Y had 8 O at 2.30 to 2.46 Å. At a charge of 0, with two unpaired electrons and 78% of the atoms' spin on one Ta, it has 8 O at 2.25 to 2.40 Å, where Y had 8 O at 2.30 to 2.46 Å. At a charge of −1, with one unpaired electron and 73% of the atoms' spin on one Ta, it has 8 O at 2.22 to 2.65 Å, where Y had 8 O at 2.30 to 2.46 Å, and lies 0.3 Å off the site.", "The defect's own relaxation in DD-RSH-CAM gained 0.03 eV at +2, 0.01 eV at +1, 0.01 eV at 0, 0.03 eV at −1 and 0.04 eV at −2.", "At a charge of +1 the defect can capture a hole from the valence-band top, which frees 4.51 eV. The atoms then move, by 1.3 amu^½ Å in mass-weighted distance, and give 1.07 eV to phonons, so the emission peaks at 3.44 eV. Of that relaxation, 0.44 eV is the correction for the cell's size, mostly for the ions' polarisation beyond it. The motion and its forces are only those within the cell. By the forces that set off that motion, the phonons' mean energy is 80 meV, and so the Huang–Rhys factor is 13. That makes the band 0.69 eV wide at half its height in the cold, and 0.72 eV at 300 K. The two states' parabolas cross 2.8 eV up, which is the classical barrier to capture without light. Any error in DD-RSH-CAM's gap passes into these energies. Stiff modes rule the phonons' mean energy, so the Huang–Rhys factor is a lower bound. This isn't the light of a transition within Ta's own d or f shells, which wasn't calculated. This hybrid's light, as it's calculated here, wasn't checked against measurement.", "Where Ta has a partly filled d or f shell, its levels are less sure, since its starting structures and spins come from semilocal functionals, and a hybrid too can misplace such a shell.", "In the study in r²SCAN, the last electron at a charge of −1 is bound hardly more deeply, if at all, than one that traps itself in the perfect crystal, which gains perhaps 0.25 eV with its self-interaction avoided. So it may belong or pass to the host, and that charge may not be stable. In our tests on oxides of Zn, Cd or main-group metals, DD-RSH-CAM's gap was usually wider than the measured one, in nine of them by 0.7 eV on average. So this gap may be too wide, and levels may lie nearer one edge or both than is given."]}, "run_times": ["HSE06 single point, with a search for lower states, in our DFT code, 2 runs (80 atoms): 205 to 217 s each on 8 vCPUs (AMD EPYC, Intel Xeon).", "HSE06 relaxation, with a search for lower states, in our DFT code, 6 runs (80 atoms): 130 to 1,827 s each on 8 vCPUs (AMD EPYC, Intel Xeon).", "HSE06 band edges of the host in our DFT code (80 atoms): 66 s on 16 vCPUs (AMD EPYC).", "HSE06 relaxation of the host's own cell in our DFT code (80 atoms): 94 s on 8 vCPUs (AMD EPYC).", "HSE06 band edges of the host in our DFT code (80 atoms): 434 s on 8 vCPUs (Intel Xeon).", "DD-RSH-CAM single point, with a search for lower states, in our DFT code, 2 runs (80 atoms): 276 to 325 s each on 8 vCPUs (AMD EPYC, Intel Xeon).", "DD-RSH-CAM relaxation, with a search for lower states, in our DFT code, 6 runs (80 atoms): 237 to 2,614 s each on 8 vCPUs (AMD EPYC, Intel Xeon).", "DD-RSH-CAM band edges of the host in our DFT code (80 atoms): 80 s on 16 vCPUs (AMD EPYC).", "DD-RSH-CAM relaxation of the host's own cell in our DFT code (80 atoms): 570 s on 8 vCPUs (Intel Xeon).", "DD-RSH-CAM band edges of the host in our DFT code (80 atoms): 540 s on 8 vCPUs (Intel Xeon).", "HSE06 single point of a reference in our DFT code, 2 runs (1 to 2 atoms): 27 to 32 s each on 8 vCPUs (AMD EPYC).", "r²SCAN single point, with a search for lower states, in our DFT code, 5 runs (80 atoms): 51 to 250 s each on 8 vCPUs (AMD EPYC, Intel Xeon).", "r²SCAN single point of a reference in our DFT code, 2 runs (1 to 2 atoms): 4 to 11 s each on 8 vCPUs (AMD EPYC, Intel Xeon).", "G₀W₀ of the host in our DFT code (80 atoms): 156 s on 16 vCPUs (Intel Xeon).", "G₀W₀ of a doped supercell in our DFT code (80 atoms): 44 s on 16 vCPUs (AMD EPYC)."]}